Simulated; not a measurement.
{"formula": "OsC6N4H8Cl4", "space_group": "P-1", "property": "Mössbauer parameters", "of": {"nucleus": "189Os"}, "method": {"name": "r²SCAN+rVV10", "program": "dft", "known_error": "These runs use the DFT code's usual PAW data, as the ground state did."}, "notes": ["The parameters are for atoms at rest. Velocities are for the γ ray of 36.2 keV. The coupling is eQVzz, for the ground level's tabulated quadrupole moment Q of +860 mb (Stone, IAEA, INDC(NDS)-0833, 2021).", "The hyperfine field rests on the calculated magnetic order, leaves out its orbital and dipolar parts, which can be as large, and isn't given as a value. It has hardly been tested at this nucleus, and may be several times off.", "The isomer shift is against a source of ¹⁸⁹Ir, from the density at the nucleus by a straight line that is fitted to the measured shifts of 5 sites. So few sites, none of them in an alloy, make the known error itself unsure, and three of them are complex ions, which we calculated in salts of our own choice. We haven't compared this nucleus's calculated couplings with measured ones.", "Spin–orbit coupling is left out, which can move the gradients at and beside Os. In our tests it moved some heavy elements' by next to nothing, and Bi's in Bi₂Se₃ by over half.", "The gradients are those of the magnetic state, whose order, uneven filling of the orbitals or slight distortion can give a site a gradient or an asymmetry that the structure's symmetry forbids.", "The gradient at Os depends on how its open d shell is filled, which spin–orbit coupling, left out here, can change. In our tests on four salts of Fe with nearly degenerate d orbitals, the splittings were mostly 1.6 to 3 times too large.", "The remaining notes are on the crystal's structure and ground state.", "Without a U, the gap in r²SCAN+rVV10 of a compound with moments on an open d shell can be several times too narrow.", "With spin–orbit coupling a gap in r²SCAN+rVV10 is usually too narrow, so it needn't be nearer the real one than the gap without.", "The magnetic orders were compared without spin–orbit coupling, which is strong on Os, and can change which is lowest.", "r²SCAN+rVV10 can choose the wrong magnetic order, or give one to a crystal that really has none."], "values": {"sites": {"Os": {"isomer_shift_mm_per_s": 0.68, "quadrupole_coupling_mm_per_s": 34.6, "Vzz_1e21_V_per_m2": 48.6, "asymmetry": 0.74, "Vzz_axis": "at 90° to its shortest bond (to N)", "contact_hyperfine_field_T": null}}}, "structure": {"cell": {"a": 6.47, "b": 7.015, "c": 7.412, "alpha": 114.78, "beta": 110.42, "gamma": 93.65}, "sites": [["Os", "1a", 0, 0, 0], ["C", "2i", 0.2844, 0.2962, 0.4914], ["C", "2i", 0.3707, 0.7518, 0.4605], ["C", "2i", 0.4957, 0.6421, 0.3501], ["N", "2i", 0.274, 0.1566, 0.2949], ["N", "2i", 0.4871, 0.1312, 0.3288], ["H", "2i", 0.1336, 0.3441, 0.5053], ["H", "2i", 0.194, 0.7563, 0.4028], ["H", "2i", 0.433, 0.5315, 0.1785], ["H", "2i", 0.4799, 0.9772, 0.7944], ["Cl", "2i", 0.1563, 0.7011, 0.9012], ["Cl", "2i", 0.1812, 0.1439, 0.8468]], "relaxed_in": "r²SCAN+rVV10", "starting_structure": "a measured one from the Crystallography Open Database"}, "ground_state": {"method": "r²SCAN+rVV10", "program": "dft", "energy_above_hull_meV_per_atom": 229, "magnetic_order": "antiferromagnetic"}, "notes_on_the_results": {"notes": ["At Os the calculation gives a contact hyperfine field of size 51.7 T.", "By Löwdin's projections in the DFT code, Os's d orbitals hold 6.30 electrons, and dxy + dx²−y² − (dxz + dyz)/2 − dz² is +0.58, with z along the axis of Vzz. These counts move charge from anions to cations, so they compare only between sites with like neighbours, and to about 0.03 electron. A positive imbalance makes Vzz more positive, but uneven p orbitals, which aren't counted, often outweigh it."]}, "run_times": {"this_property": ["r²SCAN+rVV10 single point with electric field gradients (46 atoms, 90 k-points, spin-polarised): 58 s on 16 vCPUs (Intel Xeon).", "r²SCAN+rVV10 single point (46 atoms, 90 k-points, spin-polarised): 64 s on 16 vCPUs (AMD EPYC).", "Together these used 33 vCPU-minutes."]}}